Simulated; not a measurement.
{"formula": "BaZnCrF7", "space_group": "P2_1/c", "property": "refractive index and optical absorption", "method": {"name": "r²SCAN+U by independent particles, moved to HSE06's gap, without excitons, local fields, phonons or spin–orbit coupling", "program": "dft", "known_error": "We have no test on magnets, and in our tests on 54 other crystals with direct gaps over 1.2 eV, it missed the refractive index measured below the gap by 3% on average."}, "notes": ["In a magnet one shift for all transitions is crude, and those within an ion's own shell, which colour many such crystals, are missing.", "The onsets share the error of HSE06's gap. In our tests on 44 magnetic insulators of 3d metals, HSE06 missed the measured gap, mostly an edge of absorption, by 0.7 eV on average, and was usually too wide.", "Coordinates of k are in the reciprocal axes of the conventional cell.", "The remaining notes are on the crystal's structure and ground state.", "In our tests on five chlorides and bromides, the gap in r²SCAN with a U was up to 1.5 eV too narrow. We have tested no fluoride, whose gap may be several eV too narrow.", "r²SCAN+U can choose the wrong magnetic order, or give one to a crystal that really has none."], "caution": "The crystal's structure or ground state is in some doubt; see the notes after the results.", "structure": {"cell": {"a": 5.556, "b": 9.862, "c": 9.541, "beta": 93}, "sites": [["Ba", "4e", 0.2412, 0.1804, 0.0014], ["Zn", "4e", 0.1947, 0.6016, 0.8113], ["Cr", "4e", 0.305, 0.6132, 0.1869], ["F", "4e", 0.0228, 0.7058, 0.248], ["F", "4e", 0.1138, 0.5439, 0.6241], ["F", "4e", 0.1386, 0.0489, 0.6291], ["F", "4e", 0.2395, 0.692, 0.0019], ["F", "4e", 0.3868, 0.5424, 0.3653], ["F", "4e", 0.3924, 0.0548, 0.3778], ["F", "4e", 0.4753, 0.7235, 0.7462]], "relaxed_in": "r²SCAN+U (U = 1 eV on Cr)", "starting_structure": "a calculated one from the Materials Project"}, "values": {"refractive_index_at_long_wavelengths": 1.55, "electronic_permittivity": 2.41, "refractive_index_at_589_nm": 1.56, "refractive_index_at_589_nm_by_polarisation": {"at 32° from a": 1.56, "along b": 1.57, "at 35° from c": 1.57}, "birefringence_at_long_wavelengths": 0.012, "birefringence_at_589_nm": 0.013, "abbe_number": 78, "onset_of_direct_absorption_at_1_per_μm_eV": 5.91, "onset_above_band_gap_eV": 0.12, "onset_of_direct_absorption_at_10_per_μm_eV": 8.39, "direct_absorption_at_589_nm_per_μm": 0, "efficiency_of_an_ideal_solar_cell_0.5_μm_thick_by_direct_absorption_percent": 0.0}, "ground_state": {"method": "r²SCAN+U", "program": "dft", "energy_above_hull_meV_per_atom": 1, "magnetic_order": "ferromagnetic", "kind_of_order_is_decided_in_this_method": false}, "notes_on_the_results": {"notes": ["Every transition is moved up by 1.78 eV, which makes the least direct gap 5.80 eV, as in HSE06. That is also its band gap, to within 0.02 eV.", "The transition across r²SCAN+U's least direct gap, at a point near k = (0.5, 0, −0.22), is forbidden or nearly so: its Kane energy 2|p|²/m is under 0.01 eV. No transition at that point up to 3.0 eV higher has a mean Kane energy of 1 eV.", "The polarisations' onsets lie close together: their spread, from where one reaches 1 per μm to where all do, is 0.05 eV.", "Up to 13 eV, the mean ε₂, smoothed by 0.1 eV, has a peak of 2.2 at 9.7 eV.", "The remaining notes are on the crystal's structure and ground state.", "The magnetic order is undecided, since the lowest states are too close to rank with confidence.", "The gap depends on the order: in r²SCAN+U and on the same k-points, another state, with opposed spins and no net moment, has a gap that is 0.06 eV wider."]}, "run_times": {"this_property": ["HSE06 single point with band energies (40 atoms, 12 k-points, bands at 9 k-points, spin-polarised): 81 s on 16 vCPUs (AMD EPYC).", "r²SCAN+U single point with independent-particle optics (40 atoms, 84 k-points, 330 bands, k·p interpolation between the k-points, spin-polarised): 2.8 min on 16 vCPUs (AMD EPYC).", "r²SCAN+U single point with independent-particle optics (40 atoms, 84 k-points, 1 k-point for the optics, 107 empty bands, spin-polarised): 2.2 min on 16 vCPUs (AMD EPYC).", "Together these used 1.7 vCPU-hours."]}}